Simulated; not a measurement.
{"formula": "RhSb3", "space_group": "Im-3", "property": "relaxed structure and ground state", "method": {"name": "PBE+D3", "program": "dft", "in_general": "The crystal is relaxed with density functional theory in a plane-wave PAW code, using PBE+D3, with spin. That is PBE, a GGA functional, with the D3(BJ) correction for dispersion forces. DFT starts from a learned potential's guess (PET-MAD or PET-OMat) where that lies near the starting structure, and from the starting structure too where the guess goes far. A few collinear magnetic orders are tried wherever a moment survives, and the relaxation keeps the starting symmetry unless such an order lowers it. All this is at 0 K, for perfectly ordered crystals, without zero-point energy, spin–orbit coupling or a Hubbard U."}, "structure": {"cell": {"a": 9.266}, "sites": [["Rh", "8c", 0.25, 0.25, 0.25], ["Sb", "24g", 0, 0.1545, 0.3399]], "relaxed_in": "PBE+D3", "starting_structure": "a measured one from the Crystallography Open Database", "before_relaxation": {"space_group": "Im-3", "cell": {"a": 9.232}, "sites": [["Rh", "8c", 0.25, 0.25, 0.25], ["Sb", "24g", 0, 0.1517, 0.342]]}}, "values": {"volume_Å3_per_atom": 24.86, "density_g_per_cm3": 7.82, "formation_energy_eV_per_atom": -0.381, "band_gap_eV": 0.0, "magnetic_order": "none"}, "measured": ["Measured at an unlisted temperature: a = 9.232 Å (Acta Chemica Scandinavica A 28, 99, 1974; COD 9015265). The relaxed volume is 1.1% larger. In the measured cell, the relaxed fractional coordinates put every atom within 0.04 Å of its measured place."], "notes_on_the_results": {"notes": ["Relaxed RhSb₃: space group Im-3, 16 atoms in the primitive cell, 24.86 Å³ per atom, 7.82 g/cm³", "Neighbours: Rh has 6 Sb at 2.62 Å [octahedron, angles 85 to 95°]. Sb has 2 Rh at 2.62 Å and 2 Sb at 2.86 and 2.97 Å.", "Formation energy: −0.381 eV per atom, from fcc Rh (space group Fm-3m) and rhombohedral Sb (space group R-3m).", "Magnetism: no moments survive from a start with parallel spins.", "Band gap (PBE+D3): none, or under 0.05 eV, as the valence and conduction bands touch or nearly do. The density of states at the Fermi level, averaged over about 0.1 eV, is under 0.02 per eV per atom."]}, "run_times": {"this_calculation": ["PBE+D3 single point, 4 runs (16 atoms): from 7 s (5×5×5 k-mesh, light settings) to 23 s (3×3×3 k-mesh, spin-polarised) on 4 vCPUs, summing to 58 s.", "PBE+D3 relaxation (16 atoms, 5×5×5 k-mesh, 5 steps): 12 s on 16 vCPUs (AMD EPYC).", "PBE+D3 single point with band energies, 2 runs (16 atoms, 5×5×5 k-mesh): 19 s (bands at 2 k-points) and 27 s (bands at 35 k-points) on 4 vCPUs.", "PBE+D3 single point with band energies (16 atoms, 5×5×5 k-mesh, bands at 133 k-points): 16 s on 16 vCPUs (AMD EPYC).", "s-dftd3, D3 dispersion energies at several volumes (16 atoms): 1 s on 4 vCPUs (AMD EPYC).", "Together these used 14 vCPU-minutes."]}}